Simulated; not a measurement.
{"formula": "FeVF6", "space_group": "R-3", "property": "lattice thermal conductivity", "of": {"temperature_K": 600}, "method": {"name": "the phonons' Boltzmann equation with three-phonon, four-phonon and isotope scattering but none by spins, and wave-like tunnelling between branches, on forces from r²SCAN+U", "program": "The DFT code, phono3py 4.13 and FourPhonon 1.3, with our own scripts for the force constants", "known_error": "In our test of r²SCAN near 300 K on 7 crystals with such strongly damped phonons, it was typically a factor of 1.4 from the measured value, and mostly too low. None of those was a metal or a magnet, or held hydrogen."}, "notes": ["The crystal is taken as perfectly ordered, and any mixing of its elements on one kind of site, as in a solid solution, would usually lower the conductivity, and greatly if their masses differ widely.", "The conductivity is a mean over directions, for the perfect lattice as it is at 0 K, whether or not that survives to this temperature.", "The force constants were fitted to the forces in 44 randomly displaced supercells, with Born charges found by perturbation theory with PBEsol+U, on the crystal as relaxed in that, with a U of 3.5 eV on Fe and 2.4 eV on V.", "The strongest bonds set the cubic forces' share, which says little of a loosely held atom.", "The carriers' medians are weighted by the heat that each mode carries, and that of the free path needn't be the product of the other two. These medians follow whichever modes still carry the heat, so more scattering can raise them.", "Branches are counted from the lowest at each wavevector.", "The phonons' mesh has 1,089 wavevectors, and a listed mode's share of the heat is that of all its equivalent wavevectors together. The modes nearest Γ also stand for the longer waves that the mesh misses, so their shares, and those of the lowest frequencies, depend on the mesh. The four-phonon rates are sampled at random, so the lifetime and share of a mode that is scattered mostly that way can be far off.", "Tunnelling between branches is in the conductivity, and is left out of the shares of the heat and of the medians.", "The heat capacity and the diffusivity too are the vibrations' alone.", "Wavevectors q are in the reciprocal axes of the conventional cell.", "The remaining notes are on the crystal's structure and ground state.", "In our tests on five chlorides and bromides, the gap in r²SCAN with a U was up to 1.5 eV too narrow. We have tested no fluoride, whose gap may be several eV too narrow.", "r²SCAN+U can choose the wrong magnetic order, or give one to a crystal that really has none.", "With a U, an order of the d orbitals can distort a crystal far more than it really does."], "caution": "Some of these results are doubtful; see the notes after them.", "structure": {"cell": {"a": 5.074, "c": 13.466}, "sites": [["Fe", "3a", 0, 0, 0], ["V", "3b", 0, 0, 0.5], ["F", "18f", 0.0014, 0.3843, 0.25]], "relaxed_in": "r²SCAN+U (U = 2.5 eV on Fe and 1 eV on V)", "starting_structure": "a calculated one from the Open Quantum Materials Database"}, "values": {"conductivity_W_per_m_K": 4.0, "conductivity_by_axis_W_per_m_K": {"a": 3.5, "b": 3.5, "c": 4.9}, "isotopically_pure_conductivity_W_per_m_K": 4.0, "conductivity_in_100_nm_grains_W_per_m_K": 3.5, "conductivity_by_axis_within_one_100_nm_grain_W_per_m_K": {"a": 3.2, "b": 3.2, "c": 4.2}, "frequency_below_which_heat_is_carried_in_100_nm_grains_cm-1": {"50%": 89, "90%": 323}, "percent_of_heat_by_the_lowest_three_branches_in_100_nm_grains": 70, "lattice_thermal_diffusivity_mm2_per_s": 1.3, "isochoric_heat_capacity_MJ_per_m3_K": 3.15, "heat_carriers": {"median_free_path_nm": 6.2, "median_speed_km_per_s": 3.2, "median_lifetime_ps": 2.0, "percent_of_heat_capacity_that_carries_half_the_heat": 2.4}, "frequency_below_which_heat_is_carried_cm-1": {"50%": 81, "90%": 308}, "percent_of_heat_by_frequency_cm-1": {"0 to 50": 29, "50 to 100": 35, "100 to 150": 12, "150 to 200": 6, "200 to 250": 4, "250 to 300": 3, "300 to 350": 4, "350 to 400": 3, "over 400": 4}, "percent_of_heat_by_branch": {"1": 32, "2": 27, "3": 15, "4": 1, "5": 2, "6": 2, "7 to 24": 21}, "modes_that_carry_the_most_heat": [{"branch": 1, "at": "q = (1/11, 0, 0)", "equivalent_wavevectors": 6, "frequency_cm-1": 22, "speed_km_per_s": 4.2, "lifetime_ps": 20, "percent_of_heat": 4.0}, {"branch": 2, "at": "q = (1/11, 0, 0)", "equivalent_wavevectors": 6, "frequency_cm-1": 24, "speed_km_per_s": 4.2, "lifetime_ps": 20, "percent_of_heat": 3.8}, {"branch": 2, "at": "q = (0, 1/11, 1/3)", "equivalent_wavevectors": 6, "frequency_cm-1": 33, "speed_km_per_s": 4.0, "lifetime_ps": 17, "percent_of_heat": 3.1}, {"branch": 3, "at": "q = (1/11, 0, 0)", "equivalent_wavevectors": 6, "frequency_cm-1": 35, "speed_km_per_s": 5.8, "lifetime_ps": 7.4, "percent_of_heat": 2.8}, {"branch": 1, "at": "q = (0, 1/11, 1/3)", "equivalent_wavevectors": 6, "frequency_cm-1": 29, "speed_km_per_s": 3.1, "lifetime_ps": 14, "percent_of_heat": 1.5}, {"branch": 3, "at": "q = (0, 0, 1/3)", "equivalent_wavevectors": 2, "frequency_cm-1": 44, "speed_km_per_s": 5.2, "lifetime_ps": 10, "percent_of_heat": 1.5}, {"branch": 1, "at": "q = (1/11, 0, 1/3)", "equivalent_wavevectors": 6, "frequency_cm-1": 26, "speed_km_per_s": 2.5, "lifetime_ps": 20, "percent_of_heat": 1.4}, {"branch": 2, "at": "q = (1/11, 1/11, 1/3)", "equivalent_wavevectors": 6, "frequency_cm-1": 46, "speed_km_per_s": 4.5, "lifetime_ps": 5.5, "percent_of_heat": 1.0}], "heat_capacity_weighted_anharmonic_linewidth_percent_of_frequency": 5.6, "cubic_forces_at_classical_thermal_displacements_percent_of_harmonic": 27, "four_phonon_percent_of_heat_carrying_phonons_scattering": 18, "tunnelling_percent_of_conductivity": 18}, "ground_state": {"method": "r²SCAN+U", "program": "dft", "energy_above_hull_meV_per_atom": 1, "magnetic_order": "ferrimagnetic"}, "notes_on_the_results": {"notes": ["Those differ slightly, which adds to the error of any difference between the runs, and can by itself fail a check.", "The forces are those of the ferrimagnetic state that was calculated, at 0 K. Its spins or orbitals then have less symmetry than the crystal, so the fit averages the force constants over their domains, and misses the harmonic forces by 1.0%. Heat that the spins carry is left out, and so is their scattering of phonons. That scattering would lower the lattice's part, above all where the spins are disordered. In our test at 300 K, MnF₂, MnO and MnTe, and NiO and Fe₂O₃ with a U, came out at 0.7 to 1.4 times their measured conductivities, but Cr₂O₃ at 3.4 times.", "The conductivity would be 19% higher without four-phonon scattering, and 1% lower in the relaxation-time approximation.", "Our own correction for the longest sound waves, which phono3py's mesh samples poorly, gives 8% of the conductivity.", "The grains' walls are taken to scatter every phonon. The conductivity in grains includes 0.72 W/(m K) of tunnelling, which was calculated again with the walls' scattering added to the modes' widths. The values by axis within one grain include tunnelling.", "Tunnelling isn't calculated again for the mean values without four-phonon scattering and with one isotope of each element, but is held at 0.72 W/(m K).", "By the fitted force constants, the lowest optical mode at Γ is 126 cm⁻¹, with 100% of its kinetic energy on F; and the lowest mode of the waves that double the cell, at q = (0, 1/2, 1), is 73 cm⁻¹, with 43% of its kinetic energy on F, 30% on Fe and 27% on V. A mode can be low because its atoms are heavy, so these shares needn't show which atom is held most loosely.", "At 600 K its phonons are strongly damped. Heat then also shifts their frequencies, which is left out, and can change the value by a third or more.", "A separate calculation of its harmonic spectrum, by frozen waves, found no imaginary mode at its own wavevectors.", "The remaining notes are on the crystal's structure and ground state.", "The crystal's relaxation began in space group Fm-3m with 8 atoms in the primitive cell, and didn't keep that symmetry."]}, "run_times": {"this_property": ["Drawing of randomly displaced supercells: 3 s on 4 vCPUs (AMD EPYC).", "r²SCAN+U single point, 47 runs (spin-polarised): from 79 s (96 atoms, 6 k-points) to 21 min (160 atoms, 6 k-points) on 16 vCPUs, summing to 3.5 h.", "r²SCAN+U single point, with its SCF unconverged (160 atoms, 3 k-points, spin-polarised): 30 min on 16 vCPUs (AMD EPYC).", "r²SCAN+U single point (160 atoms, 3 k-points, spin-polarised): 74 min on 32 vCPUs (AMD EPYC).", "PBEsol+U single point, 4 runs (32 atoms, spin-polarised): from 10 s (30 k-points) to 45 s (96 k-points) on 16 vCPUs, summing to 1.7 min.", "PBEsol+U single point (8 atoms, 432 k-points, spin-polarised): 14 s on 4 vCPUs (AMD EPYC).", "PBEsol+U search for the lowest filling of the orbitals (32 atoms, 9 k-points, spin-polarised, light settings): 2.6 min on 4 vCPUs (AMD EPYC).", "PBEsol+U relaxation (32 atoms, 48 k-points, spin-polarised, 7 steps): 38 s on 16 vCPUs (AMD EPYC).", "PBEsol+U single point with band energies (8 atoms, 432 k-points, bands at 249 k-points, spin-polarised): 10 s on 16 vCPUs (AMD EPYC).", "PBEsol+U single point with band energies (8 atoms, 432 k-points, bands at 67 k-points, spin-polarised): 15 s on 4 vCPUs (AMD EPYC).", "PBEsol+U DFPT permittivity and Born charges with their ground state (8 atoms, 6×6×6 k-mesh, further k-points of its own for the field's response, spin-polarised): 41 s on 16 vCPUs (AMD EPYC).", "phono3py and FourPhonon, phonon Boltzmann transport with three-phonon scattering and randomly sampled four-phonon processes, after a fit of force constants to given forces (8 atoms, 1,089 three-phonon q-points): 3.4 min on 16 vCPUs (AMD EPYC).", "Together these used 106 vCPU-hours."]}}